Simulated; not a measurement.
{"formula": "LaAgTiO4", "space_group": "P4/nmm", "property": "surface energy and band edges", "of": {"face": "(1 0 0)", "termination": "LaAgTiO4, with LaAgTiO4 at 1.86 Å beneath it as cut"}, "method": {"name": "r²SCAN on a slab, with HSE06 for the band edges that are marked so", "program": "dft", "known_error": "In our tests on ten faces, ionisation energies were on average 0.4 eV off in HSE06 and 0.8 in r²SCAN, and up to 1.1 and 1.7 too low (MgO), and seven faces' affinities 0.3 and 0.4 eV off on average, and up to 0.9 and 1.2; the surface energy is untested."}, "notes": ["The band edges are the crystal's own, and leave out the face's states in the gap.", "The cut breaks 11.9 La–O (2.53 to 2.68 Å), 8.0 Ag–O (2.64 Å) and 4.0 Ti–O (1.93 Å) bonds per nm², for the two new faces together.", "The slab is bare and stoichiometric. A learned potential (PET-OMat) chose its cut and starting positions, from which r²SCAN relaxed it, with its middle held. A reconstruction may have been missed.", "The remaining notes are on the crystal's structure and ground state.", "r²SCAN puts Cu's and Ag's filled d levels too high, so such a compound's gap is typically 0.8 to 1.5 eV too narrow, and can close."], "caution": "Some of these results are doubtful; see the notes after them.", "structure": {"origin_choice": 2, "cell": {"a": 3.717, "c": 13.532}, "sites": [["Ag", "2c", 0.25, 0.25, 0.0759], ["La", "2c", 0.25, 0.25, 0.3923], ["Ti", "2c", 0.25, 0.25, 0.7739], ["O", "2c", 0.25, 0.25, 0.5692], ["O", "2c", 0.25, 0.25, 0.9046], ["O", "4f", 0.75, 0.25, 0.2649]], "relaxed_in": "r²SCAN", "starting_structure": "a measured one from the Crystallography Open Database", "slab": {"atoms": 70, "thickness_A": 18.6, "surface_cell": {"a": 3.72, "b": 13.53, "gamma": 90.0}}}, "values": {"surface_energy_J_per_m2": 0.94, "ionisation_energy_eV": 5.44, "electron_affinity_eV": 3.51, "ionisation_energy_hse06_eV": 6.21, "electron_affinity_hse06_eV": 3.14, "gap_at_face_eV": 1.79, "filled_surface_states_above_valence_top_eV": 0.14, "tensile_surface_stress_averaged_over_directions_N_per_m": -0.2, "outer_atoms_move_out_from_slab_middle_A": {"Ag": -0.77, "La": -0.14, "Ti": 0.01, "O": {"least": -0.4, "greatest": 0.34}}}, "ground_state": {"method": "r²SCAN", "program": "dft", "energy_above_hull_meV_per_atom": 83, "magnetic_order": "none"}, "notes_on_the_results": {"notes": ["The surface stress isn't converged with thickness: a thinner slab gives 0.2 N/m."]}, "run_times": {"this_property": ["The learned potential PET-OMat, first guess at the structure, which DFT may not use (14 atoms): 10 s on 4 vCPUs (AMD EPYC).", "The learned potential PET-OMat, screening and relaxations of candidate slabs, 3 runs (at most 128 atoms): from 92 s (1 face) to 13 min (12 faces) on 16 vCPUs (AMD EPYC), summing to 18 min.", "r²SCAN relaxation in a fixed cell, 6 runs (cell with vacuum): from 20 s (28 atoms, 15 k-points, 8 steps) to 5.0 min (140 atoms, 6 k-points, 13 steps) on 16 vCPUs (AMD EPYC), summing to 9.1 min.", "r²SCAN single point, 6 runs: from 14 s (14 atoms, 84 k-points) to 31 s (28 atoms, 18 k-points, cell with vacuum) on 4 vCPUs (AMD EPYC), summing to 2.4 min.", "r²SCAN single point, 6 runs (cell with vacuum): from 20 s (42 atoms, 12 k-points) to 86 s (140 atoms, 6 k-points) on 16 vCPUs (AMD EPYC), summing to 4.1 min.", "r²SCAN single point with band energies, 3 runs (cell with vacuum): from 49 s (56 atoms, 18 k-points, bands at 26 k-points) to 3.5 min (140 atoms, 6 k-points, bands at 17 k-points) on 16 vCPUs (AMD EPYC), summing to 5.5 min.", "r²SCAN single point with band energies, 2 runs (14 atoms, bands at 1 k-point): 8 s (50 k-points) and 9 s (36 k-points) on 4 vCPUs (AMD EPYC).", "HSE06 single point with band energies (14 atoms, 50 k-points, bands at 3 k-points): 22 s on 16 vCPUs (AMD EPYC).", "HSE06 single point, 2 runs (cell with vacuum): 4.5 min (28 atoms, 8 k-points) and 6.4 min (42 atoms, 4 k-points) on 16 vCPUs (AMD EPYC).", "HSE06 single point (84 atoms, 2 k-points, cell with vacuum): 2.1 min on 16 vCPUs (AMD EPYC).", "Together these used 14 vCPU-hours.", "These runs were for 3 cuts of its faces together."]}}